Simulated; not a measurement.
{"formula": "V3Zn2N", "space_group": "P4_132", "property": "Seebeck coefficient against doping and temperature", "of": {"carriers": "electrons"}, "method": {"name": "Boltzmann equation at a constant relaxation time, on HSE06's bands with spin–orbit coupling, as our own script fitted them to its levels and r²SCAN's", "program": "The DFT code and BoltzTraP2 26.3.1", "known_error": "In our tests on five undoped semimetals at 300 K, it had the wrong sign in two, and missed the measured coefficients by 8 to 79 μV/K, while it gave another, Fe₂VAl, a false gap of about 1 eV. In later tests with the DFT code on ScAs and WSi₂, whose bands overlap by over 1 eV, it had the right signs, and missed their small coefficients by up to 7 μV/K. Our only test on a doped crystal whose bands overlap by over 0.1 eV in r²SCAN was Cu₃SbSe₄, which is really a semiconductor, and there it missed measured coefficients by up to 370 μV/K."}, "notes": ["BoltzTraP2 interpolated the bands from 374 k-points that symmetry leaves distinct, and misses further points near the edges by about 1 meV.", "Each mass is that of one parabolic band with as many electrons and the same conductivity or Seebeck coefficient. Those are of the electrons alone, and count the undoped crystal's own among them.", "While one sign of carrier conducts, the coefficient depends on how the relaxation time changes with energy, and not on its length. The second set of values has scattering in proportion to the density of states, which in doped crystals missed measurements by more, nearly always falling short, and sometimes had the wrong sign. Among undoped semimetals it had the measured sign in CoSi, NbP, NbAs, TaAs and ScAs, but on r²SCAN's bands not in Fe₂VAl.", "Doping only moves the Fermi level in the static crystal's bands, which is crude at 10²¹ per cm³. Phonon drag and polarons are left out, and whether the crystal can be so doped or so heated isn't calculated."], "caution": "Some of these results are doubtful; see the notes after them.", "structure": {"cell": {"a": 6.521}, "sites": [["V", "12d", 0.125, 0.2122, 0.4622], ["Zn", "8c", 0.0731, 0.0731, 0.0731], ["N", "4a", 0.375, 0.375, 0.375]], "relaxed_in": "r²SCAN", "starting_structure": "a calculated one from the Materials Project"}, "values": {"net_doping_per_cm3": [1e+18, 1e+19, 1e+20, 1e+21], "seebeck_coefficient_microvolt_per_K": {"300 K": [-39, -40, -44, -43], "600 K": [-23, -23, -27, -45], "900 K": [-6, -7, -10, -29]}, "seebeck_coefficient_with_scattering_by_density_of_states_microvolt_per_K": {"300 K": [21, 20, 14, -24], "600 K": [26, 25, 23, 0], "900 K": [22, 22, 22, 13]}, "conductivity_over_relaxation_time_1e18_per_ohm_m_s": {"300 K": [42, 42, 44, 63], "600 K": [51, 52, 52, 62], "900 K": [60, 60, 61, 66]}, "undoped_seebeck_coefficient_microvolt_per_K": {"300 K": -39, "600 K": -23, "900 K": -6}, "undoped_seebeck_coefficient_with_scattering_by_density_of_states_microvolt_per_K": {"300 K": 21, "600 K": 26, "900 K": 22}, "undoped_conductivity_over_relaxation_time_1e18_per_ohm_m_s": {"300 K": 42, "600 K": 51, "900 K": 60}, "undoped_carriers_of_each_sign_per_cm3": {"300 K": 3.9e+20, "600 K": 6e+20, "900 K": 8.7e+20}, "fermi_level_above_the_conduction_band_bottom_eV": {"300 K": [0.06, 0.06, 0.06, 0.11], "600 K": [0.04, 0.04, 0.05, 0.11], "900 K": [0.03, 0.03, 0.04, 0.09]}, "conductivity_mass_in_electron_masses": {"300 K": [0.4, 0.4, 0.41, 0.56], "600 K": [0.59, 0.59, 0.6, 0.71], "900 K": [0.8, 0.8, 0.81, 0.9]}, "seebeck_mass_in_electron_masses": {"300 K": [2.5, 2.5, 2.5, 2.2], "600 K": [2.3, 2.3, 2.2, 2.0], "900 K": [2.0, 2.0, 2.0, 1.9]}, "highest_power_factor_over_relaxation_time_1e10_W_per_m_K2_s": {"300 K": 13, "600 K": 12, "900 K": 5.7}, "doping_at_that_power_factor_per_cm3": {"300 K": 5e+20, "600 K": 1e+21, "900 K": 1e+21}, "seebeck_coefficient_at_that_power_factor_microvolt_per_K": {"300 K": -49, "600 K": -45, "900 K": -29}, "overlap_of_these_bands_eV": 0.19}, "ground_state": {"method": "r²SCAN", "program": "dft", "energy_above_hull_meV_per_atom": 0, "magnetic_order": "none"}, "notes_on_the_results": {"notes": ["The bands are r²SCAN's, corrected by a fit to HSE06's own levels at 46 k-points. Near the edges the fit misses a point that is left out of it by about 14 meV, on average.", "The bands have an overlap of 0.19 eV, against an overlap of 0.16 eV in r²SCAN with spin–orbit coupling. A narrow gap or an overlap can change much with the method, and these results with it.", "Within 0.3 eV of their bottom, the conduction bands have minima at a point near k = (0.33, 0.13, 0.12) (24 valleys) and at a point near k = (0.17, 0.17, 0.17) (8 valleys, in one spin–orbit branch, 0.26 eV higher). Here k is in the reciprocal axes of the conventional cell. Near the valence band's top the fit misses one of HSE06's own levels by 26 meV. Near the conduction band's bottom the fit misses one of HSE06's own levels by 31 meV, so a valley there may be only the fit's, and the electrons' masses and coefficients may be well off. Valleys with a barrier of under 15 meV between them count as one. Where the coupling parts the spins, a valley that is named for a point may lie beside it.", "If the real crystal has a gap, even HSE06 may leave it too narrow or closed, since the structure was relaxed without one, which can move the bonds that set it.", "The undoped crystal's own electrons and holes change the coefficient by 10 μV/K or more up to 10²¹ per cm³ at 300 K, up to 10²¹ at 600 K and up to 10²¹ at 900 K, and the second set's often at heavier doping and lower temperature too. Those values hang on the overlap, and on giving electrons and holes the same relaxation time.", "The undoped values hang on the overlap, and the coefficient above all on the assumption that electrons and holes have the same relaxation time. At 300, 600 and 900 K the two sets disagree even in its sign, so the bands alone don't settle it.", "The highest power factor is sought among the dopings of 10¹⁷ to 10²¹ per cm³ that give the coefficient the carriers' own sign, and leave the Fermi level within 0.5 eV of the overlap. At 600 and 900 K it is still rising at one of those limits. At 300, 600 and 900 K its coefficient is under 100 μV/K in size, so the carriers' own conduction of heat would leave a poor thermoelectric."]}, "run_times": {"this_property": ["r²SCAN+SOC single point with band energies, 13 runs (24 atoms, 256 k-points): from 36 s (bands at 1 k-point) to 94 s (bands at 50 k-points) on 16 vCPUs (AMD EPYC), summing to 15 min.", "Gaussian-process model of a hybrid's correction to the bands, 4 runs: 3 to 5 s each on 4 vCPUs (AMD EPYC), summing to 17 s.", "HSE06+SOC single point with band energies, 7 runs (24 atoms, 3×3×3 k-mesh, bands at 6 k-points, light settings): 7.5 to 8.5 min each on 16 vCPUs (AMD EPYC), summing to 55 min.", "BoltzTraP2, band interpolation and Boltzmann transport (24 atoms, 42 bands, 374 irreducible k-points): 13 s on 4 vCPUs (AMD EPYC).", "BoltzTraP2, band interpolation and search for valleys (24 atoms, 42 bands, 374 irreducible k-points): 8 s on 4 vCPUs (AMD EPYC).", "Together these used 19 vCPU-hours."]}}